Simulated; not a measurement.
{"formula": "CeVO4", "space_group": "I4_1/amd", "property": "the elastic constants, and the bulk, shear and Young's moduli, in a hybrid", "method": {"name": "small strains in a hybrid, starting from the crystal as relaxed in r²SCAN0", "program": "dft", "run_in": "r²SCAN0", "as_run": ["The DFT code strained the relaxed crystal in r²SCAN0. Its stresses aren't corrected for its coarse k-mesh, since we make no such correction for a magnetic insulator."], "by_quantity": ["bulk modulus: r²SCAN0, Hill's mean"], "in_general": "The crystal is strained slightly along each independent direction, in the hybrid that relaxed it and its own magnetic order. Each cell's atoms are relaxed on a coarse k-mesh, and r²SCAN's change of stress on a fine one corrects for that, except in a magnetic or correlated insulator, or where a strain nearly closes r²SCAN's gap. The moduli are Hill's means at 0 K. The DFT code relaxes the crystal and each strained cell's atoms, and gives the stresses. Our own scripts combine them and fit the constants."}, "notes": ["The DFT code strained the relaxed crystal in r²SCAN0. Its stresses aren't corrected for its coarse k-mesh, since we make no such correction for a magnetic insulator."], "caution": "Some of these results are doubtful; see the notes after them.", "values": {"bulk_modulus_in_GPa": 125, "shear_modulus_in_GPa": 40, "Young's_modulus_in_GPa": 109}, "structure": {"origin_choice": 2, "cell": {"a": 7.367, "c": 6.474}, "sites": [["Ce", "4a", 0, 0.75, 0.125], ["V", "4b", 0, 0.25, 0.375], ["O", "16h", 0, 0.0728, 0.2086]], "relaxed_in": "r²SCAN0", "starting_structure": "a measured one from the Crystallography Open Database"}, "notes_on_the_results": {"notes": ["Elastic constants in GPa (atoms relaxed under strains of about 1%, x along a and y in the plane of a and b, averaged over magnetic domains): C₁₁ = 218, C₁₂ = 39.3, C₁₃ = 82.6, C₃₃ = 320, C₄₄ = 41.5, C₆₆ = 8.1.", "A polycrystal, by Hill's mean: bulk modulus 125 GPa, shear modulus 40.3 GPa, Young's modulus 109 GPa, Poisson's ratio 0.35. The crystal is so anisotropic that the mean is only a rough guide, since Reuss's and Voigt's bounds put the shear modulus between 25.7 and 55.0 GPa."]}, "run_times": {"this_calculation": ["r²SCAN0 relaxation in a fixed cell for the elastic constants, 8 runs (24 atoms, 32 k-points, spin-polarised): from 16 min (4 steps) to 3.6 h (9 steps) on 16 vCPUs, summing to 11 h.", "r²SCAN0 relaxation in a fixed cell for the elastic constants (24 atoms, 32 k-points, spin-polarised, 6 steps): 32 min on 32 vCPUs (AMD EPYC).", "Together these used 190 vCPU-hours."]}}